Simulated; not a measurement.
{"formula": "Na2Pb3USe6", "space_group": "C2/m", "property": "magnetic ordering temperature, exchange couplings and magnons", "method": {"name": "r²SCAN+rVV10 fit to collinear orders' energies, with a classical Monte Carlo", "program": "The DFT code and UppASD 6.0.2", "known_error": "Our tests had too few crystals with such spins to give its error."}, "notes": ["These values belong to the calculated collinear order, which may well not be the real one, and another order would have others.", "The couplings are from the energies of collinear orders, with the relaxed crystal held. 10 runs were made, in cells of up to 24 atoms. The k-meshes have 30 to 32 points.", "The Curie–Weiss temperature is much rougher than an ordering temperature, and can have the wrong sign where couplings compete.", "With the same couplings, quantum spins S would have mean-field and Curie–Weiss temperatures (S + 1)/S times as large as these classical ones.", "The remaining notes are on the crystal's structure and ground state.", "A partly filled 5f shell has several states in r²SCAN, and a calculation can end in one that is up to 0.1 eV per atom above the lowest, with another gap and another ranking of the magnetic orders.", "The ground state's moments on uranium are the spins alone, without the orbital moments that spin–orbit coupling brings. The real moments on uranium, and their order, may be quite different, or they may vanish.", "r²SCAN puts the filled 5f levels of uranium too high and the empty ones too low, so the real gap may be much wider than r²SCAN's.", "With spin–orbit coupling a gap in r²SCAN+rVV10 is usually too narrow, so it needn't be nearer the real one than the gap without.", "r²SCAN+rVV10 can choose the wrong magnetic order, or give one to a crystal that really has none."], "caution": "Some of these results are doubtful; see the notes after them.", "values": {"neel_temperature_K": null}, "structure": {"cell": {"a": 7.366, "b": 12.681, "c": 7.465, "beta": 108.91}, "sites": [["Na", "4g", 0, 0.1667, 0], ["Pb", "2c", 0, 0, 0.5], ["Pb", "4h", 0, 0.3346, 0.5], ["U", "2b", 0, 0.5, 0], ["Se", "4i", 0.2646, 0, 0.2465], ["Se", "8j", 0.235, 0.3429, 0.2315]], "relaxed_in": "r²SCAN+rVV10", "starting_structure": "a calculated one from the Alexandria database"}, "ground_state": {"method": "r²SCAN+rVV10", "program": "dft", "energy_above_hull_meV_per_atom": 6, "magnetic_order": "antiferromagnetic", "kind_of_order_is_decided_in_this_method": false}, "notes_on_the_results": {"notes": ["The fit is too poor for any of the figures below to be given as a value. Such a misfit comes from couplings of more than two spins, from orbitals that are filled differently in different orders, or from longer couplings than could be fitted.", "They are fitted to E = −Σ J e·e over pairs of unit vectors, so a positive J favours parallel spins. There are 4 couplings, out to 8.6 Å, which take in those of longer bonds. Of the couplings, 3 are too small to tell from none, and taken as none. The fit misses the energies by 0.32 meV per spin, where those energies span 0.83 meV per spin. The spins are U 2.0 μB, by the orders' net moments. Spin–orbit coupling is left out, and the functional describes the f moments of U badly, so what follows may be far from the truth.", "The chief couplings in meV, each with the first atom's number of such neighbours and how their spins lie: U–U −0.13 (2 at 7.47 Å, opposed).", "All of one atom's couplings add up to: U +0.26 meV. In such a sum each counts as positive where it favours this order. In the model, parallel spins lie 0.26 meV per spin above this order, with the structure held.", "In the model this order is stable against every small turn, so no spiral, canting or other order lies lower.", "In a classical Monte Carlo (UppASD) it orders at 0.03 K, against 1.0 K in mean field. Its couplings of over a twentieth of the strongest join the spins only into chains. The Monte Carlo's figure then rests on what little holds the order together, and on the shape of the sample that was simulated, so it isn't given as a value. Whether and where the real crystal orders would also depend on quantum fluctuations and on the anisotropy, which is left out. The Curie–Weiss temperature is −1.0 K for these classical spins.", "Magnons, by UppASD's linear spin-wave theory without anisotropy: their band is 0.26 meV wide, and long waves travel at 0.29 km/s in the fastest direction. The long waves' speed in the slowest direction couldn't be settled.", "The remaining notes are on the crystal's structure and ground state.", "The magnetic order is undecided, since the lowest states are too close to rank with confidence. The spins lie 7.3 Å or more apart and hardly couple, so they would be paramagnetic at all but the lowest temperatures.", "The gap depends on the order: in r²SCAN+rVV10 and on the same k-points, another state, with a net moment of 2.0 μB per formula unit, has a gap that is 0.24 eV narrower.", "The ground state's band edges weren't searched for again with spin–orbit coupling, so its gap with that may be too wide."]}, "run_times": {"this_property": ["r²SCAN+rVV10 single point, 10 runs (24 atoms, spin-polarised): from 24 s (32 k-points) to 45 s (30 k-points) on 16 vCPUs (Intel Xeon), summing to 5.6 min.", "UppASD, classical Heisenberg Monte Carlo temperature scan with the model's ground state and spin waves (2 spins and 2 couplings per cell, supercells of some thousands of spins): 22 s on 16 vCPUs (AMD EPYC).", "Together these used 95 vCPU-minutes."]}}